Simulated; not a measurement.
{"material": "amorphous Al₀.₅Hf₀.₅O₁.₀₇N₀.₄₆ on GaN", "family": "amorphous insulators on GaN and silicon carbide", "design": {"channel": "GaN", "host": "Al", "guest": "Hf", "share": 0.5, "nitrogen": 0.3}, "what": "one periodic stack of amorphous Al₀.₅Hf₀.₅O₁.₀₇N₀.₄₆ and GaN(0001), with two interfaces", "formula": "Al24Ga120Hf24H18N144O57", "method": "Quenched from the melt with the learned potential PET-MAD, and partly relaxed in r²SCAN with the channel's inner planes held. The barriers use this stack's line-up, HSE06 edges for the channel, and dielectric-dependent PBE0 edges for the vibrating glass. The channel is two mirrored halves, whose backs are capped with hydrogen and face each other across a gap.", "check_against_measurements": {"summary": "Barriers for holes were compared with 18 photoemission values from three groups, mostly of simple oxides on GaN. A change of insulator within one group's values was 0.63 eV off, against 1.03 eV for predicting no change, but among the metal oxides alone it was hardly better than predicting no change. Barriers for electrons failed the same check (1.6 eV off, no better than no change), and oxynitrides, the interface's own dipole and the other properties are unchecked.", "properties": {"barrier for holes": {"bar": "missed, with an error in a change of 0.63 eV, where 0.5 was allowed and predicting no change gives 1.03", "least_change_taken_as_resolved": "0.65 eV"}}, "failed": {"barrier for electrons": "an error in a change of 1.63 eV, against a bar of 0.50 and 1.60 for predicting no change"}}, "known_limit": "Against 12 measured cases on GaN and SiC, ten of this method's conduction edges were within about 0.8 eV, as often high as low. MgO's was about 3 eV too low, and that of an oxide of Al and Ti 1.5 eV too high. So a change in the barrier for electrons between insulators was no better than predicting none.", "caveats": ["By our own rule, a cell is partly crystallised if its cations' strongest Bragg peak is over half a perfect crystal's. Glassy ones have 0.15 to 0.4 of it, and some lie between.", "The hybrid's gaps of these glasses can miss those of real films by about 2 eV either way. Silica's is 9.9 eV against a measured 8.9 (Afanas'ev and Stesmans, 2000), and MgO's barriers on GaN are 2.3 eV for holes and 0.1 for electrons, against a measured 1.2 and 2.8 (Supardan and colleagues, 2019)."], "against_photoemission": "This very pair wasn't compared. In the check's Al₂O₃ on GaN, the insulator's conduction edge over the channel's valence edge is 0.13 eV above the median of 3 series of measurements (whose values span 0.8 eV), and the barrier for holes is within 0.1 eV of the median of 2 series of measurements (whose values span 0.8 eV). In the check's Al₀.₆₄Ti₀.₃₆O₁.₆₈ on GaN, the insulator's conduction edge over the channel's valence edge is 1.55 eV above one group's measured value, and the barrier for holes is 0.66 eV above one group's measured value. In the check's HfO₂ on GaN, the barrier for holes is 0.31 eV above the median of 2 series of measurements (whose values span 1.3 eV). Nitrogen moves the valence edge, and this design may miss by another amount.", "quench_ps": 13.8, "partly_crystallised": false, "strongest_bragg_peak_of_the_cations": 0.204, "barriers_ev": {"electrons": 1.577, "holes": 0.035}, "r2scan_gap_at_one_k_point_ev": 1.694, "largest_force_left_ev_angstrom": 0.103, "structure_from_learned_potential": {"lattice_angstrom": [[9.567, 5.524, 0.0], [-9.567, 5.524, 0.0], [0.0, 0.0, 46.713]], "sites_fractional": [["Ga", 0.9991, 0.5049, 0.6021], ["Ga", 0.1679, 0.8423, 0.6026], ["Ga", 0.0022, 0.0029, 0.596], ["Ga", 0.159, 0.335, 0.6035], ["Ga", 0.3356, 0.6755, 0.6036], ["Ga", 0.3329, 0.1753, 0.6023], ["Ga", 0.4997, 0.5054, 0.6015], ["Ga", 0.6652, 0.8354, 0.5999], ["Ga", 0.4964, 0.002, 0.6006], ["Ga", 0.6653, 0.3394, 0.598], ["Ga", 0.8343, 0.6713, 0.6005], ["Ga", 0.8325, 0.1694, 0.5968], ["N", 0.1703, 0.6758, 0.5884], ["N", 0.3323, 0.0067, 0.5879], ["N", 0.1676, 0.176, 0.5868], ["N", 0.3296, 0.5034, 0.5896], ["N", 0.4997, 0.8375, 0.5873], ["N", 0.4977, 0.3396, 0.5866], ["N", 0.6649, 0.6687, 0.5867], ["N", 0.8314, 0.0005, 0.5859], ["N", 0.6623, 0.1687, 0.5862], ["N", 0.8334, 0.5039, 0.5866], ["N", 0.0037, 0.8356, 0.5855], ["N", 0.9992, 0.3389, 0.5865], ["Ga", 0.1677, 0.6685, 0.5462], ["Ga", 0.3325, 0.0005, 0.5456], ["Ga", 0.1681, 0.1695, 0.5451], ["Ga", 0.3324, 0.5004, 0.5464], ["Ga", 0.4993, 0.8334, 0.5453], ["Ga", 0.4991, 0.3341, 0.545], ["Ga", 0.6664, 0.6663, 0.5451], ["Ga", 0.8325, 0.9993, 0.5441], ["Ga", 0.6652, 0.1664, 0.5445], ["Ga", 0.8342, 0.5008, 0.545], ["Ga", 0.0011, 0.8326, 0.5444], ["Ga", 0.0013, 0.3351, 0.545], ["N", 0.0, 0.5, 0.5313], ["N", 0.1667, 0.8333, 0.5313], ["N", 0.0, 0.0, 0.5313], ["N", 0.1667, 0.3333, 0.5313], ["N", 0.3333, 0.6667, 0.5313], ["N", 0.3333, 0.1667, 0.5313], ["N", 0.5, 0.5, 0.5313], ["N", 0.6667, 0.8333, 0.5313], ["N", 0.5, 0.0, 0.5313], ["N", 0.6667, 0.3333, 0.5313], ["N", 0.8333, 0.6667, 0.5313], ["N", 0.8333, 0.1667, 0.5313], ["Ga", 0.0, 0.5, 0.4894], ["Ga", 0.1667, 0.8333, 0.4894], ["Ga", 0.0, 0.0, 0.4894], ["Ga", 0.1667, 0.3333, 0.4894], ["Ga", 0.3333, 0.6667, 0.4894], ["Ga", 0.3333, 0.1667, 0.4894], ["Ga", 0.5, 0.5, 0.4894], ["Ga", 0.6667, 0.8333, 0.4894], ["Ga", 0.5, 0.0, 0.4894], ["Ga", 0.6667, 0.3333, 0.4894], ["Ga", 0.8333, 0.6667, 0.4894], ["Ga", 0.8333, 0.1667, 0.4894], ["N", 0.1667, 0.6667, 0.4757], ["N", 0.3333, 1.0, 0.4757], ["N", 0.1667, 0.1667, 0.4757], ["N", 0.3333, 0.5, 0.4757], ["N", 0.5, 0.8333, 0.4757], ["N", 0.5, 0.3333, 0.4757], ["N", 0.6667, 0.6667, 0.4757], ["N", 0.8333, 1.0, 0.4757], ["N", 0.6667, 0.1667, 0.4757], ["N", 0.8333, 0.5, 0.4757], ["N", 0.0, 0.8333, 0.4757], ["N", 1.0, 0.3333, 0.4757], ["Ga", 0.1667, 0.6667, 0.4338], ["Ga", 0.3333, 1.0, 0.4338], ["Ga", 0.1667, 0.1667, 0.4338], ["Ga", 0.3333, 0.5, 0.4338], ["Ga", 0.5, 0.8333, 0.4338], ["Ga", 0.5, 0.3333, 0.4338], ["Ga", 0.6667, 0.6667, 0.4338], ["Ga", 0.8333, 1.0, 0.4338], ["Ga", 0.6667, 0.1667, 0.4338], ["Ga", 0.8333, 0.5, 0.4338], ["Ga", 0.0, 0.8333, 0.4338], ["Ga", 1.0, 0.3333, 0.4338], ["N", 0.0, 0.5, 0.4201], ["N", 0.1667, 0.8333, 0.4201], ["N", 0.0, 0.0, 0.4201], ["N", 0.1667, 0.3333, 0.4201], ["N", 0.3333, 0.6667, 0.4201], ["N", 0.3333, 0.1667, 0.4201], ["N", 0.5, 0.5, 0.4201], ["N", 0.6667, 0.8333, 0.4201], ["N", 0.5, 0.0, 0.4201], ["N", 0.6667, 0.3333, 0.4201], ["N", 0.8333, 0.6667, 0.4201], ["N", 0.8333, 0.1667, 0.4201], ["Ga", 0.0, 0.5, 0.3782], ["Ga", 0.1667, 0.8333, 0.3782], ["Ga", 0.0, 0.0, 0.3782], ["Ga", 0.1667, 0.3333, 0.3782], ["Ga", 0.3333, 0.6667, 0.3782], ["Ga", 0.3333, 0.1667, 0.3782], ["Ga", 0.5, 0.5, 0.3782], ["Ga", 0.6667, 0.8333, 0.3782], ["Ga", 0.5, 0.0, 0.3782], ["Ga", 0.6667, 0.3333, 0.3782], ["Ga", 0.8333, 0.6667, 0.3782], ["Ga", 0.8333, 0.1667, 0.3782], ["N", 0.1667, 0.6667, 0.3645], ["N", 0.3333, 1.0, 0.3645], ["N", 0.1667, 0.1667, 0.3645], ["N", 0.3333, 0.5, 0.3645], ["N", 0.5, 0.8333, 0.3645], ["N", 0.5, 0.3333, 0.3645], ["N", 0.6667, 0.6667, 0.3645], ["N", 0.8333, 1.0, 0.3645], ["N", 0.6667, 0.1667, 0.3645], ["N", 0.8333, 0.5, 0.3645], ["N", 0.0, 0.8333, 0.3645], ["N", 1.0, 0.3333, 0.3645], ["H", 0.3333, 1.0, 0.3427], ["H", 0.1667, 0.1667, 0.3427], ["H", 0.3333, 0.5, 0.3427], ["H", 0.5, 0.8333, 0.3427], ["H", 0.6667, 0.6667, 0.3427], ["H", 0.6667, 0.1667, 0.3427], ["H", 0.8333, 0.5, 0.3427], ["H", 0.0, 0.8333, 0.3427], ["H", 1.0, 0.3333, 0.3427], ["Ga", 0.0028, 0.4965, 0.0002], ["Ga", 0.1705, 0.8334, 0.0025], ["Ga", 0.0014, 0.9988, 0.0001], ["Ga", 0.1662, 0.332, 0.9978], ["Ga", 0.3324, 0.6658, 0.9986], ["Ga", 0.3334, 0.1676, 0.9988], ["Ga", 0.4994, 0.5023, 0.9989], ["Ga", 0.6646, 0.8263, 0.0007], ["Ga", 0.5008, 0.9978, 0.0004], ["Ga", 0.6659, 0.3313, 0.0072], ["Ga", 0.8341, 0.6647, 0.0018], ["Ga", 0.8335, 0.163, 0.0002], ["N", 0.1662, 0.6644, 0.0141], ["N", 0.3378, 0.0036, 0.0142], ["N", 0.1655, 0.1663, 0.0135], ["N", 0.3319, 0.4988, 0.0132], ["N", 0.4988, 0.8311, 0.0142], ["N", 0.5001, 0.3352, 0.0133], ["N", 0.6665, 0.6607, 0.0145], ["N", 0.8335, 0.9939, 0.0143], ["N", 0.6658, 0.1647, 0.0143], ["N", 0.8354, 0.4975, 0.0139], ["N", 0.0013, 0.8324, 0.014], ["N", 0.0002, 0.3309, 0.0138], ["Ga", 0.1675, 0.6663, 0.0558], ["Ga", 0.3346, 0.0013, 0.0558], ["Ga", 0.166, 0.167, 0.0551], ["Ga", 0.3326, 0.4998, 0.0549], ["Ga", 0.4995, 0.8324, 0.0555], ["Ga", 0.4979, 0.3338, 0.056], ["Ga", 0.6659, 0.6658, 0.0559], ["Ga", 0.8337, 0.9988, 0.0556], ["Ga", 0.6666, 0.1645, 0.0566], ["Ga", 0.8355, 0.5012, 0.0566], ["Ga", 0.0005, 0.8343, 0.0559], ["Ga", 0.0008, 0.3328, 0.0553], ["N", 0.0, 0.5, 0.0693], ["N", 0.1667, 0.8333, 0.0693], ["N", 0.0, 0.0, 0.0693], ["N", 0.1667, 0.3333, 0.0693], ["N", 0.3333, 0.6667, 0.0693], ["N", 0.3333, 0.1667, 0.0693], ["N", 0.5, 0.5, 0.0693], ["N", 0.6667, 0.8333, 0.0693], ["N", 0.5, 0.0, 0.0693], ["N", 0.6667, 0.3333, 0.0693], ["N", 0.8333, 0.6667, 0.0693], ["N", 0.8333, 0.1667, 0.0693], ["Ga", 0.0, 0.5, 0.1112], ["Ga", 0.1667, 0.8333, 0.1112], ["Ga", 0.0, 0.0, 0.1112], ["Ga", 0.1667, 0.3333, 0.1112], ["Ga", 0.3333, 0.6667, 0.1112], ["Ga", 0.3333, 0.1667, 0.1112], ["Ga", 0.5, 0.5, 0.1112], ["Ga", 0.6667, 0.8333, 0.1112], ["Ga", 0.5, 0.0, 0.1112], ["Ga", 0.6667, 0.3333, 0.1112], ["Ga", 0.8333, 0.6667, 0.1112], ["Ga", 0.8333, 0.1667, 0.1112], ["N", 0.1667, 0.6667, 0.1249], ["N", 0.3333, 1.0, 0.1249], ["N", 0.1667, 0.1667, 0.1249], ["N", 0.3333, 0.5, 0.1249], ["N", 0.5, 0.8333, 0.1249], ["N", 0.5, 0.3333, 0.1249], ["N", 0.6667, 0.6667, 0.1249], ["N", 0.8333, 1.0, 0.1249], ["N", 0.6667, 0.1667, 0.1249], ["N", 0.8333, 0.5, 0.1249], ["N", 0.0, 0.8333, 0.1249], ["N", 1.0, 0.3333, 0.1249], ["Ga", 0.1667, 0.6667, 0.1668], ["Ga", 0.3333, 1.0, 0.1668], ["Ga", 0.1667, 0.1667, 0.1668], ["Ga", 0.3333, 0.5, 0.1668], ["Ga", 0.5, 0.8333, 0.1668], ["Ga", 0.5, 0.3333, 0.1668], ["Ga", 0.6667, 0.6667, 0.1668], ["Ga", 0.8333, 1.0, 0.1668], ["Ga", 0.6667, 0.1667, 0.1668], ["Ga", 0.8333, 0.5, 0.1668], ["Ga", 0.0, 0.8333, 0.1668], ["Ga", 1.0, 0.3333, 0.1668], ["N", 0.0, 0.5, 0.1805], ["N", 0.1667, 0.8333, 0.1805], ["N", 0.0, 0.0, 0.1805], ["N", 0.1667, 0.3333, 0.1805], ["N", 0.3333, 0.6667, 0.1805], ["N", 0.3333, 0.1667, 0.1805], ["N", 0.5, 0.5, 0.1805], ["N", 0.6667, 0.8333, 0.1805], ["N", 0.5, 0.0, 0.1805], ["N", 0.6667, 0.3333, 0.1805], ["N", 0.8333, 0.6667, 0.1805], ["N", 0.8333, 0.1667, 0.1805], ["Ga", 0.0, 0.5, 0.2224], ["Ga", 0.1667, 0.8333, 0.2224], ["Ga", 0.0, 0.0, 0.2224], ["Ga", 0.1667, 0.3333, 0.2224], ["Ga", 0.3333, 0.6667, 0.2224], ["Ga", 0.3333, 0.1667, 0.2224], ["Ga", 0.5, 0.5, 0.2224], ["Ga", 0.6667, 0.8333, 0.2224], ["Ga", 0.5, 0.0, 0.2224], ["Ga", 0.6667, 0.3333, 0.2224], ["Ga", 0.8333, 0.6667, 0.2224], ["Ga", 0.8333, 0.1667, 0.2224], ["N", 0.1667, 0.6667, 0.2361], ["N", 0.3333, 1.0, 0.2361], ["N", 0.1667, 0.1667, 0.2361], ["N", 0.3333, 0.5, 0.2361], ["N", 0.5, 0.8333, 0.2361], ["N", 0.5, 0.3333, 0.2361], ["N", 0.6667, 0.6667, 0.2361], ["N", 0.8333, 1.0, 0.2361], ["N", 0.6667, 0.1667, 0.2361], ["N", 0.8333, 0.5, 0.2361], ["N", 0.0, 0.8333, 0.2361], ["N", 1.0, 0.3333, 0.2361], ["H", 0.3333, 1.0, 0.2579], ["H", 0.1667, 0.1667, 0.2579], ["H", 0.3333, 0.5, 0.2579], ["H", 0.5, 0.8333, 0.2579], ["H", 0.6667, 0.6667, 0.2579], ["H", 0.6667, 0.1667, 0.2579], ["H", 0.8333, 0.5, 0.2579], ["H", 0.0, 0.8333, 0.2579], ["H", 1.0, 0.3333, 0.2579], ["Hf", 0.8178, 0.8127, 0.9364], ["O", 0.6039, 0.6132, 0.8048], ["O", 0.0314, 0.7311, 0.7411], ["Al", 0.0368, 0.8081, 0.8313], ["O", 0.3397, 0.5316, 0.6928], ["O", 0.9879, 0.8438, 0.6896], ["N", 0.1475, 0.3235, 0.7436], ["O", 0.5054, 0.0139, 0.6416], ["O", 0.1253, 0.7796, 0.8578], ["Hf", 0.9956, 0.6732, 0.6639], ["O", 0.5119, 0.9818, 0.9599], ["O", 0.2595, 0.8123, 0.7777], ["Hf", 0.5809, 0.5722, 0.7629], ["Hf", 0.0965, 0.5927, 0.781], ["Hf", 0.6258, 0.0571, 0.7148], ["Al", 0.2236, 0.4134, 0.8328], ["O", 0.941, 0.1893, 0.7789], ["N", 0.86, 0.7034, 0.6394], ["O", 0.013, 0.6998, 0.8005], ["Al", 0.122, 0.2998, 0.7831], ["Al", 0.2689, 0.5037, 0.7287], ["Hf", 0.0795, 0.1313, 0.7219], ["Hf", 0.9416, 0.2364, 0.6707], ["O", 0.1639, 0.1893, 0.9087], ["N", 0.8119, 0.9748, 0.9163], ["O", 0.6706, 0.6791, 0.91], ["Hf", 0.3655, 0.8603, 0.673], ["O", 0.2139, 0.2665, 0.8092], ["O", 0.1868, 0.8776, 0.6458], ["O", 0.8438, 0.6608, 0.962], ["N", 0.599, 0.9429, 0.7543], ["N", 0.7077, 0.294, 0.858], ["N", 0.3617, 0.6968, 0.6451], ["Al", 0.1893, 0.0047, 0.9463], ["N", 0.7145, 0.7727, 0.7449], ["O", 0.1174, 0.3384, 0.6436], ["N", 0.4036, 0.506, 0.8425], ["Hf", 0.1697, 0.5, 0.9334], ["O", 0.5596, 0.071, 0.8104], ["Al", 0.7241, 0.3679, 0.6996], ["O", 0.1365, 0.6689, 0.9146], ["N", 0.254, 0.9649, 0.9117], ["O", 0.0105, 0.0005, 0.6353], ["O", 0.1959, 0.8599, 0.9632], ["O", 0.4395, 0.0364, 0.7031], ["O", 0.4475, 0.7584, 0.8107], ["O", 0.4351, 0.6169, 0.7455], ["Al", 0.0898, 0.1786, 0.8714], ["N", 0.5342, 0.8492, 0.6962], ["Hf", 0.5342, 0.4427, 0.8305], ["Al", 0.66, 0.1733, 0.6498], ["N", 0.1778, 0.6979, 0.6888], ["Al", 0.1184, 0.8039, 0.8933], ["N", 0.7406, 0.2187, 0.6852], ["Hf", 0.3423, 0.8448, 0.9365], ["N", 0.1586, 0.3342, 0.9569], ["O", 0.5132, 0.8288, 0.9171], ["O", 0.5107, 0.5036, 0.6429], ["Hf", 0.1367, 0.8973, 0.7685], ["N", 0.8166, 0.1311, 0.9617], ["O", 0.4554, 0.3729, 0.7502], ["O", 0.3467, 0.5209, 0.9161], ["Hf", 0.4296, 0.2119, 0.7273], ["Hf", 0.9716, 0.161, 0.9361], ["N", 0.3327, 0.1986, 0.6426], ["O", 0.1526, 0.4615, 0.8019], ["Al", 0.6086, 0.2321, 0.8243], ["O", 0.1855, 0.596, 0.7419], ["O", 0.6993, 0.7072, 0.6893], ["Hf", 0.9196, 0.5816, 0.9331], ["Al", 0.6542, 0.9022, 0.8909], ["Hf", 0.5151, 0.6687, 0.6681], ["Al", 0.748, 0.3994, 0.7644], ["Hf", 0.8441, 0.8513, 0.6602], ["O", 0.0069, 0.5034, 0.9602], ["N", 0.3249, 0.6694, 0.9578], ["O", 0.6683, 0.0649, 0.8864], ["O", 0.7626, 0.4328, 0.914], ["O", 0.6467, 0.2685, 0.7357], ["N", 0.1909, 0.1029, 0.8596], ["Hf", 0.1681, 0.0509, 0.6628], ["Al", 0.4893, 0.6613, 0.9391], ["O", 0.3052, 0.0678, 0.756], ["O", 0.4554, 0.2836, 0.8987], ["N", 0.6527, 0.803, 0.9609], ["N", 0.8715, 0.5495, 0.6996], ["O", 0.9061, 0.085, 0.8591], ["Hf", 0.3405, 0.3369, 0.935], ["Al", 0.8226, 0.9216, 0.8408], ["O", 0.7982, 0.9261, 0.8047], ["O", 0.8071, 0.1645, 0.636], ["O", 0.4836, 0.5057, 0.959], ["N", 0.3209, 0.1766, 0.9593], ["Al", 0.6695, 0.9708, 0.9463], ["N", 0.9279, 0.4369, 0.7576], ["Hf", 0.8068, 0.9754, 0.7655], ["O", 0.998, 0.9721, 0.7504], ["Al", 0.5596, 0.7844, 0.7316], ["O", 0.4382, 0.231, 0.8271], ["O", 0.042, 0.4025, 0.6985], ["O", 0.0998, 0.3356, 0.8593], ["Al", 0.9545, 0.2929, 0.7457], ["O", 0.5524, 0.342, 0.6908], ["O", 0.7412, 0.5468, 0.7506], ["Al", 0.2931, 0.1245, 0.8908], ["Hf", 0.8368, 0.2258, 0.8746], ["Hf", 0.1797, 0.5348, 0.6647], ["O", 0.9502, 0.7544, 0.9095], ["O", 0.6604, 0.5171, 0.8645], ["Al", 0.2495, 0.1363, 0.8241], ["O", 0.9705, 0.3097, 0.9099], ["N", 0.6533, 0.8008, 0.8592], ["O", 0.1356, 0.9676, 0.8087], ["O", 0.0163, 0.9854, 0.9574], ["Al", 0.5016, 0.3426, 0.6546], ["Al", 0.6398, 0.366, 0.8861], ["Al", 0.7335, 0.6958, 0.8741], ["O", 0.6692, 0.3708, 0.7984], ["Al", 0.5213, 0.6888, 0.8321], ["O", 0.8865, 0.8026, 0.8492], ["Al", 0.0448, 0.5883, 0.7195], ["Hf", 0.849, 0.7122, 0.7215], ["N", 0.0182, 0.5289, 0.6415], ["Hf", 0.4636, 0.9068, 0.7877], ["O", 0.6363, 0.3143, 0.638], ["O", 0.8485, 0.1276, 0.7287], ["O", 0.6662, 0.8212, 0.6402], ["O", 0.2491, 0.1461, 0.7033], ["N", 0.9868, 0.0889, 0.6836]]}, "structure_after_r2scan": {"lattice_angstrom": [[9.567, 5.524, 0.0], [-9.567, 5.524, 0.0], [0.0, 0.0, 46.713]], "sites_fractional": [["Ga", 0.0017, 0.5044, 0.6022], ["Ga", 0.1701, 0.8415, 0.6027], ["Ga", 0.0044, 0.0019, 0.596], ["Ga", 0.1606, 0.3341, 0.6034], ["Ga", 0.338, 0.6747, 0.6037], ["Ga", 0.3347, 0.1745, 0.602], ["Ga", 0.5019, 0.5044, 0.6014], ["Ga", 0.6676, 0.8348, 0.6001], ["Ga", 0.4982, 0.0012, 0.6005], ["Ga", 0.6674, 0.3383, 0.5979], ["Ga", 0.8369, 0.6712, 0.6007], ["Ga", 0.8348, 0.1687, 0.5969], ["N", 0.1726, 0.6754, 0.5883], ["N", 0.3345, 0.0061, 0.5877], ["N", 0.1692, 0.1754, 0.5867], ["N", 0.3315, 0.5023, 0.5896], ["N", 0.5023, 0.8372, 0.5873], ["N", 0.5003, 0.3391, 0.5865], ["N", 0.6668, 0.6683, 0.5867], ["N", 0.8337, 0.9999, 0.586], ["N", 0.6645, 0.1678, 0.5861], ["N", 0.8354, 0.5032, 0.5867], ["N", 0.006, 0.8351, 0.5853], ["N", 0.0011, 0.3378, 0.5865], ["Ga", 0.168, 0.6686, 0.5463], ["Ga", 0.3326, 0.0004, 0.5457], ["Ga", 0.1683, 0.1695, 0.5451], ["Ga", 0.3326, 0.5002, 0.5465], ["Ga", 0.4997, 0.8333, 0.5454], ["Ga", 0.4993, 0.3342, 0.545], ["Ga", 0.6667, 0.6663, 0.5452], ["Ga", 0.8327, 0.9992, 0.5443], ["Ga", 0.6655, 0.1664, 0.5445], ["Ga", 0.8346, 0.501, 0.5452], ["Ga", 0.0014, 0.8324, 0.5445], ["Ga", 0.0016, 0.3352, 0.5451], ["N", 0.0, 0.5, 0.5313], ["N", 0.1667, 0.8333, 0.5313], ["N", 0.0, 0.0, 0.5313], ["N", 0.1667, 0.3333, 0.5313], ["N", 0.3333, 0.6667, 0.5313], ["N", 0.3333, 0.1667, 0.5313], ["N", 0.5, 0.5, 0.5313], ["N", 0.6667, 0.8333, 0.5313], ["N", 0.5, 0.0, 0.5313], ["N", 0.6667, 0.3333, 0.5313], ["N", 0.8333, 0.6667, 0.5313], ["N", 0.8333, 0.1667, 0.5313], ["Ga", 0.0, 0.5, 0.4894], ["Ga", 0.1667, 0.8333, 0.4894], ["Ga", 0.0, 0.0, 0.4894], ["Ga", 0.1667, 0.3333, 0.4894], ["Ga", 0.3333, 0.6667, 0.4894], ["Ga", 0.3333, 0.1667, 0.4894], ["Ga", 0.5, 0.5, 0.4894], ["Ga", 0.6667, 0.8333, 0.4894], ["Ga", 0.5, 0.0, 0.4894], ["Ga", 0.6667, 0.3333, 0.4894], ["Ga", 0.8333, 0.6667, 0.4894], ["Ga", 0.8333, 0.1667, 0.4894], ["N", 0.1667, 0.6667, 0.4757], ["N", 0.3333, 1.0, 0.4757], ["N", 0.1667, 0.1667, 0.4757], ["N", 0.3333, 0.5, 0.4757], ["N", 0.5, 0.8333, 0.4757], ["N", 0.5, 0.3333, 0.4757], ["N", 0.6667, 0.6667, 0.4757], ["N", 0.8333, 1.0, 0.4757], ["N", 0.6667, 0.1667, 0.4757], ["N", 0.8333, 0.5, 0.4757], ["N", 0.0, 0.8333, 0.4757], ["N", 1.0, 0.3333, 0.4757], ["Ga", 0.1667, 0.6667, 0.4338], ["Ga", 0.3333, 1.0, 0.4338], ["Ga", 0.1667, 0.1667, 0.4338], ["Ga", 0.3333, 0.5, 0.4338], ["Ga", 0.5, 0.8333, 0.4338], ["Ga", 0.5, 0.3333, 0.4338], ["Ga", 0.6667, 0.6667, 0.4338], ["Ga", 0.8333, 1.0, 0.4338], ["Ga", 0.6667, 0.1667, 0.4338], ["Ga", 0.8333, 0.5, 0.4338], ["Ga", 0.0, 0.8333, 0.4338], ["Ga", 1.0, 0.3333, 0.4338], ["N", 0.0, 0.5, 0.4201], ["N", 0.1667, 0.8333, 0.4201], ["N", 0.0, 0.0, 0.4201], ["N", 0.1667, 0.3333, 0.4201], ["N", 0.3333, 0.6667, 0.4201], ["N", 0.3333, 0.1667, 0.4201], ["N", 0.5, 0.5, 0.4201], ["N", 0.6667, 0.8333, 0.4201], ["N", 0.5, 0.0, 0.4201], ["N", 0.6667, 0.3333, 0.4201], ["N", 0.8333, 0.6667, 0.4201], ["N", 0.8333, 0.1667, 0.4201], ["Ga", 0.0, 0.5, 0.3782], ["Ga", 0.1667, 0.8333, 0.3782], ["Ga", 0.0, 0.0, 0.3782], ["Ga", 0.1667, 0.3333, 0.3782], ["Ga", 0.3333, 0.6667, 0.3782], ["Ga", 0.3333, 0.1667, 0.3782], ["Ga", 0.5, 0.5, 0.3782], ["Ga", 0.6667, 0.8333, 0.3782], ["Ga", 0.5, 0.0, 0.3782], ["Ga", 0.6667, 0.3333, 0.3782], ["Ga", 0.8333, 0.6667, 0.3782], ["Ga", 0.8333, 0.1667, 0.3782], ["N", 0.1667, 0.6667, 0.3645], ["N", 0.3333, 1.0, 0.3645], ["N", 0.1667, 0.1667, 0.3645], ["N", 0.3333, 0.5, 0.3645], ["N", 0.5, 0.8333, 0.3645], ["N", 0.5, 0.3333, 0.3645], ["N", 0.6667, 0.6667, 0.3645], ["N", 0.8333, 1.0, 0.3645], ["N", 0.6667, 0.1667, 0.3645], ["N", 0.8333, 0.5, 0.3645], ["N", 0.0, 0.8333, 0.3645], ["N", 1.0, 0.3333, 0.3645], ["H", 0.3333, 1.0, 0.3427], ["H", 0.1667, 0.1667, 0.3427], ["H", 0.3333, 0.5, 0.3427], ["H", 0.5, 0.8333, 0.3427], ["H", 0.6667, 0.6667, 0.3427], ["H", 0.6667, 0.1667, 0.3427], ["H", 0.8333, 0.5, 0.3427], ["H", 0.0, 0.8333, 0.3427], ["H", 1.0, 0.3333, 0.3427], ["Ga", 0.0009, 0.4941, 0.9998], ["Ga", 0.1694, 0.8311, 0.0024], ["Ga", 0.0001, 0.9966, 1.0], ["Ga", 0.1641, 0.3297, 0.9971], ["Ga", 0.3307, 0.6636, 0.9975], ["Ga", 0.3313, 0.1652, 0.9983], ["Ga", 0.4977, 0.5, 0.9983], ["Ga", 0.6628, 0.8246, 0.0007], ["Ga", 0.4982, 0.9951, 0.9999], ["Ga", 0.6639, 0.3289, 0.0071], ["Ga", 0.8335, 0.6625, 0.0014], ["Ga", 0.8313, 0.1603, 0.9992], ["N", 0.1646, 0.6619, 0.0138], ["N", 0.3364, 0.0017, 0.0142], ["N", 0.164, 0.1645, 0.0134], ["N", 0.3309, 0.4973, 0.0127], ["N", 0.4966, 0.8288, 0.0139], ["N", 0.4983, 0.3333, 0.0131], ["N", 0.6657, 0.6583, 0.0142], ["N", 0.8326, 0.9924, 0.0141], ["N", 0.6639, 0.162, 0.0139], ["N", 0.834, 0.4954, 0.0138], ["N", 0.0003, 0.8303, 0.0139], ["N", 0.9978, 0.3281, 0.0134], ["Ga", 0.1674, 0.6659, 0.0555], ["Ga", 0.3346, 0.0012, 0.0556], ["Ga", 0.1658, 0.167, 0.055], ["Ga", 0.3323, 0.4997, 0.0545], ["Ga", 0.4988, 0.832, 0.0553], ["Ga", 0.4974, 0.3337, 0.0558], ["Ga", 0.6658, 0.6654, 0.0556], ["Ga", 0.8336, 0.9988, 0.0554], ["Ga", 0.6664, 0.1639, 0.0562], ["Ga", 0.8354, 0.5011, 0.0564], ["Ga", 0.0003, 0.8341, 0.0558], ["Ga", 0.0005, 0.3324, 0.055], ["N", 0.0, 0.5, 0.0693], ["N", 0.1667, 0.8333, 0.0693], ["N", 0.0, 0.0, 0.0693], ["N", 0.1667, 0.3333, 0.0693], ["N", 0.3333, 0.6667, 0.0693], ["N", 0.3333, 0.1667, 0.0693], ["N", 0.5, 0.5, 0.0693], ["N", 0.6667, 0.8333, 0.0693], ["N", 0.5, 0.0, 0.0693], ["N", 0.6667, 0.3333, 0.0693], ["N", 0.8333, 0.6667, 0.0693], ["N", 0.8333, 0.1667, 0.0693], ["Ga", 0.0, 0.5, 0.1112], ["Ga", 0.1667, 0.8333, 0.1112], ["Ga", 0.0, 0.0, 0.1112], ["Ga", 0.1667, 0.3333, 0.1112], ["Ga", 0.3333, 0.6667, 0.1112], ["Ga", 0.3333, 0.1667, 0.1112], ["Ga", 0.5, 0.5, 0.1112], ["Ga", 0.6667, 0.8333, 0.1112], ["Ga", 0.5, 0.0, 0.1112], ["Ga", 0.6667, 0.3333, 0.1112], ["Ga", 0.8333, 0.6667, 0.1112], ["Ga", 0.8333, 0.1667, 0.1112], ["N", 0.1667, 0.6667, 0.1249], ["N", 0.3333, 1.0, 0.1249], ["N", 0.1667, 0.1667, 0.1249], ["N", 0.3333, 0.5, 0.1249], ["N", 0.5, 0.8333, 0.1249], ["N", 0.5, 0.3333, 0.1249], ["N", 0.6667, 0.6667, 0.1249], ["N", 0.8333, 1.0, 0.1249], ["N", 0.6667, 0.1667, 0.1249], ["N", 0.8333, 0.5, 0.1249], ["N", 0.0, 0.8333, 0.1249], ["N", 1.0, 0.3333, 0.1249], ["Ga", 0.1667, 0.6667, 0.1668], ["Ga", 0.3333, 1.0, 0.1668], ["Ga", 0.1667, 0.1667, 0.1668], ["Ga", 0.3333, 0.5, 0.1668], ["Ga", 0.5, 0.8333, 0.1668], ["Ga", 0.5, 0.3333, 0.1668], ["Ga", 0.6667, 0.6667, 0.1668], ["Ga", 0.8333, 1.0, 0.1668], ["Ga", 0.6667, 0.1667, 0.1668], ["Ga", 0.8333, 0.5, 0.1668], ["Ga", 0.0, 0.8333, 0.1668], ["Ga", 1.0, 0.3333, 0.1668], ["N", 0.0, 0.5, 0.1805], ["N", 0.1667, 0.8333, 0.1805], ["N", 0.0, 0.0, 0.1805], ["N", 0.1667, 0.3333, 0.1805], ["N", 0.3333, 0.6667, 0.1805], ["N", 0.3333, 0.1667, 0.1805], ["N", 0.5, 0.5, 0.1805], ["N", 0.6667, 0.8333, 0.1805], ["N", 0.5, 0.0, 0.1805], ["N", 0.6667, 0.3333, 0.1805], ["N", 0.8333, 0.6667, 0.1805], ["N", 0.8333, 0.1667, 0.1805], ["Ga", 0.0, 0.5, 0.2224], ["Ga", 0.1667, 0.8333, 0.2224], ["Ga", 0.0, 0.0, 0.2224], ["Ga", 0.1667, 0.3333, 0.2224], ["Ga", 0.3333, 0.6667, 0.2224], ["Ga", 0.3333, 0.1667, 0.2224], ["Ga", 0.5, 0.5, 0.2224], ["Ga", 0.6667, 0.8333, 0.2224], ["Ga", 0.5, 0.0, 0.2224], ["Ga", 0.6667, 0.3333, 0.2224], ["Ga", 0.8333, 0.6667, 0.2224], ["Ga", 0.8333, 0.1667, 0.2224], ["N", 0.1667, 0.6667, 0.2361], ["N", 0.3333, 1.0, 0.2361], ["N", 0.1667, 0.1667, 0.2361], ["N", 0.3333, 0.5, 0.2361], ["N", 0.5, 0.8333, 0.2361], ["N", 0.5, 0.3333, 0.2361], ["N", 0.6667, 0.6667, 0.2361], ["N", 0.8333, 1.0, 0.2361], ["N", 0.6667, 0.1667, 0.2361], ["N", 0.8333, 0.5, 0.2361], ["N", 0.0, 0.8333, 0.2361], ["N", 1.0, 0.3333, 0.2361], ["H", 0.3333, 1.0, 0.2579], ["H", 0.1667, 0.1667, 0.2579], ["H", 0.3333, 0.5, 0.2579], ["H", 0.5, 0.8333, 0.2579], ["H", 0.6667, 0.6667, 0.2579], ["H", 0.6667, 0.1667, 0.2579], ["H", 0.8333, 0.5, 0.2579], ["H", 0.0, 0.8333, 0.2579], ["H", 1.0, 0.3333, 0.2579], ["Hf", 0.8097, 0.806, 0.9374], ["O", 0.6194, 0.6089, 0.8058], ["O", 0.0423, 0.7253, 0.7408], ["Al", 0.042, 0.8014, 0.8299], ["O", 0.3452, 0.527, 0.6925], ["O", 0.9941, 0.8414, 0.6895], ["N", 0.1587, 0.3198, 0.7422], ["O", 0.5084, 0.0106, 0.6412], ["O", 0.1262, 0.7701, 0.8571], ["Hf", 0.9998, 0.6692, 0.6637], ["O", 0.5041, 0.9751, 0.9596], ["O", 0.2707, 0.8077, 0.777], ["Hf", 0.5928, 0.5715, 0.7636], ["Hf", 0.1038, 0.5887, 0.7793], ["Hf", 0.63, 0.0525, 0.7146], ["Al", 0.2295, 0.4081, 0.8313], ["O", 0.9478, 0.1868, 0.7763], ["N", 0.8644, 0.7018, 0.6395], ["O", 0.0211, 0.6952, 0.7993], ["Al", 0.1267, 0.2969, 0.7814], ["Al", 0.2828, 0.5014, 0.7288], ["Hf", 0.082, 0.1232, 0.7215], ["Hf", 0.943, 0.2314, 0.6708], ["O", 0.1616, 0.1848, 0.9078], ["N", 0.8142, 0.9669, 0.9157], ["O", 0.6535, 0.6706, 0.9124], ["Hf", 0.3697, 0.8577, 0.6734], ["O", 0.2135, 0.2593, 0.808], ["O", 0.1918, 0.8754, 0.6454], ["O", 0.8474, 0.6583, 0.9615], ["N", 0.6105, 0.9416, 0.754], ["N", 0.7054, 0.2891, 0.8573], ["N", 0.3649, 0.6912, 0.645], ["Al", 0.1844, 0.9983, 0.9462], ["N", 0.7236, 0.7696, 0.7451], ["O", 0.1187, 0.3347, 0.6436], ["N", 0.4105, 0.4963, 0.8413], ["Hf", 0.1653, 0.4935, 0.9327], ["O", 0.5643, 0.0627, 0.8104], ["Al", 0.7273, 0.3653, 0.6994], ["O", 0.1183, 0.6578, 0.9142], ["N", 0.2359, 0.9521, 0.9111], ["O", 0.0158, 0.9957, 0.6348], ["O", 0.1961, 0.857, 0.9633], ["O", 0.4441, 0.0311, 0.7028], ["O", 0.4629, 0.7529, 0.8104], ["O", 0.4464, 0.616, 0.7457], ["Al", 0.0892, 0.1754, 0.8699], ["N", 0.5395, 0.8453, 0.6959], ["Hf", 0.5471, 0.4382, 0.8313], ["Al", 0.662, 0.1699, 0.6497], ["N", 0.1823, 0.6926, 0.6884], ["Al", 0.1026, 0.7916, 0.892], ["N", 0.7423, 0.2148, 0.685], ["Hf", 0.3374, 0.8394, 0.9357], ["N", 0.1538, 0.3284, 0.9562], ["O", 0.5161, 0.83, 0.9167], ["O", 0.5153, 0.5014, 0.6425], ["Hf", 0.147, 0.8927, 0.7679], ["N", 0.8093, 0.1224, 0.9608], ["O", 0.4645, 0.3737, 0.7497], ["O", 0.3422, 0.5144, 0.9155], ["Hf", 0.4352, 0.2109, 0.7273], ["Hf", 0.9661, 0.1542, 0.9351], ["N", 0.3362, 0.1968, 0.6421], ["O", 0.1607, 0.459, 0.8003], ["Al", 0.6087, 0.2239, 0.823], ["O", 0.1942, 0.5902, 0.7408], ["O", 0.7046, 0.7065, 0.6896], ["Hf", 0.91, 0.5678, 0.9323], ["Al", 0.6595, 0.8991, 0.89], ["Hf", 0.5217, 0.6667, 0.6682], ["Al", 0.7559, 0.3955, 0.7637], ["Hf", 0.8496, 0.85, 0.6606], ["O", 0.9989, 0.4941, 0.9599], ["N", 0.3177, 0.6646, 0.9566], ["O", 0.6728, 0.0616, 0.8857], ["O", 0.7515, 0.4136, 0.9154], ["O", 0.651, 0.2652, 0.7354], ["N", 0.1899, 0.0994, 0.8584], ["Hf", 0.1732, 0.0494, 0.6626], ["Al", 0.4958, 0.6543, 0.9361], ["O", 0.3151, 0.065, 0.756], ["O", 0.449, 0.2718, 0.8987], ["N", 0.6471, 0.798, 0.9611], ["N", 0.876, 0.5471, 0.6993], ["O", 0.9058, 0.0794, 0.8586], ["Hf", 0.3379, 0.3295, 0.9338], ["Al", 0.8284, 0.9138, 0.8405], ["O", 0.8034, 0.9258, 0.8046], ["O", 0.8101, 0.1623, 0.636], ["O", 0.4803, 0.4977, 0.9584], ["N", 0.3172, 0.1707, 0.9589], ["Al", 0.6602, 0.9627, 0.9455], ["N", 0.9358, 0.4337, 0.7558], ["Hf", 0.816, 0.9746, 0.7653], ["O", 0.0041, 0.961, 0.7494], ["Al", 0.5709, 0.7821, 0.7313], ["O", 0.4412, 0.227, 0.8258], ["O", 0.0372, 0.3955, 0.7], ["O", 0.1018, 0.3328, 0.8577], ["Al", 0.9686, 0.2967, 0.7411], ["O", 0.5555, 0.3385, 0.6905], ["O", 0.7501, 0.5445, 0.7508], ["Al", 0.2837, 0.1153, 0.8901], ["Hf", 0.8377, 0.2231, 0.8726], ["Hf", 0.1858, 0.5317, 0.6648], ["O", 0.9171, 0.7285, 0.9041], ["O", 0.6646, 0.5129, 0.8671], ["Al", 0.2527, 0.1326, 0.823], ["O", 0.9674, 0.3033, 0.9089], ["N", 0.6634, 0.7921, 0.8601], ["O", 0.1442, 0.9617, 0.8081], ["O", 0.0116, 0.978, 0.9576], ["Al", 0.5046, 0.3399, 0.6544], ["Al", 0.6348, 0.3545, 0.8864], ["Al", 0.7519, 0.6929, 0.877], ["O", 0.6756, 0.3639, 0.7976], ["Al", 0.5332, 0.6811, 0.8323], ["O", 0.8939, 0.7968, 0.8478], ["Al", 0.0484, 0.579, 0.7189], ["Hf", 0.8596, 0.7124, 0.722], ["N", 0.0224, 0.5243, 0.6415], ["Hf", 0.4731, 0.8988, 0.7875], ["O", 0.6383, 0.3106, 0.6377], ["O", 0.8601, 0.1242, 0.7261], ["O", 0.6721, 0.8196, 0.6401], ["O", 0.2538, 0.1413, 0.7032], ["N", 0.9971, 0.0874, 0.6825]]}, "definitions": "The barrier for holes is the channel's valence edge less the insulator's, and that for electrons is the insulator's conduction edge less the channel's. By our own rule, the glass's valence edge passes over one filled level for every 20 anions, which in oxides usually puts it 0.2 to 0.7 eV under the highest, and with nitrogen can put it further. Its conduction edge passes over up to as many empty levels that are spread over fewer than ten atoms.", "run_times": ["r²SCAN and HSE06 on the channel's crystal (4 atoms): 11 s on 16 vCPUs (Intel Xeon).", "melt, quench and vibrations of the glass with PET-MAD, 6 runs (111 atoms): 2,237 to 5,123 s each on 4 vCPUs (AMD EPYC).", "r²SCAN relaxation of the glass in the DFT code, 6 runs (111 atoms): 168 to 415 s each on 16 vCPUs (AMD EPYC, Intel Xeon).", "levels of the glass in the DFT code, once with HSE06 and twice with dielectric-dependent PBE0, 6 runs (111 atoms): 306 to 1,129 s each on 16 vCPUs (AMD EPYC, Intel Xeon).", "melt and quench of the insulator on the channel with PET-MAD, 10 runs (297 atoms): 852 to 1,817 s each on 16 vCPUs (AMD EPYC, Intel Xeon).", "r²SCAN relaxation of the stack in the DFT code, 10 runs (387 atoms): 419 to 1,019 s each on 16 vCPUs (AMD EPYC, Intel Xeon)."]}